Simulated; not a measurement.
{"formula": "C16H16BeN2O3", "space_group": "P-1", "property": "relaxed structure and formation energy", "method": {"name": "r²SCAN+rVV10", "program": "dft", "known_error": "On molecular and organic crystals with hydrogen in our tests, none with a Hubbard U, it put 14 formation energies 0.1 eV per atom below their measured enthalpies, and made volumes 5% too small, on average. Its competing phases and elements may have used any of our builds. Put on one zero, their energies agreed within 0.13 meV per atom in nine of ten, but about one magnetic run in fifty ended in another state."}, "notes": ["The hull is built from a list of measured and predicted phases of these elements, in the same method. Most of those were relaxed by a learned potential and then loosely by DFT, which in a few left the potential's cell as it was.", "The formation energy leaves out zero-point energy, which matters with so much hydrogen.", "The cohesive energy is relative to free atoms, and not to free molecules.", "An organic compound can lie far above the hull and still keep, since its bonds change only over high barriers.", "The groups are judged by their atoms' distances, and leave out bonds to metals.", "A label such as N1 counts that element's sites, in the structure's order.", "The formation energy is relative to N₂ molecules, H₂ molecules, hcp Be, graphite and O₂ molecules.", "Our list of phases has no other structure of this formula, so none was compared.", "In a crystal of molecules, the gap in r²SCAN+rVV10 was typically 35 to 45% narrower than by G₀W₀ in our tests."], "values": {"formation_energy_eV_per_atom": -0.281, "energy_above_hull_meV_per_atom": 178, "cohesive_energy_eV_per_atom": 5.09, "band_gap_eV": 2.46, "gap_is_direct": false, "least_direct_gap_eV": 2.48, "density_g_per_cm3": 1.4, "volume_Å3_per_atom": 9.16, "magnetic_order": "none", "covalent_groups_of_non_metals_per_formula_unit": {"C16H14N2O2": 1, "H2O": 1}, "dimensions_of_bonding": 0, "is_polar": false, "nearest_neighbours_Å": {"H–O": 0.97, "H–C": 1.08, "N–C": 1.29, "C–O": 1.31, "C–C": 1.38, "Be–O": 1.59}, "neighbours": {"N1 and N2": "2 C (1 at 1.29 to 1.30 and 1 at 1.46 Å) (117 to 121° apart) and 1 Be at 1.72 to 1.73 Å", "H1, H2, H3, H4, H5, H6, H7, H8, H9, H10, H11, H12, H14 and H15": "1 C at 1.08 to 1.10 Å", "H13 and H16": "1 O at 0.97 to 0.98 Å, facing 1 O at 1.80 to 1.84 Å (O–H···O 168°)", "Be": "2 O at 1.59 Å and 2 N at 1.72 and 1.73 Å [BeO₂N₂ tetrahedron, angles 106 to 113°]", "C1, C4, C7, C9, C12, C14, C15 and C16": "1 H at 1.08 to 1.09 Å and 2 C at 1.38 to 1.41 Å (C–C–C 119 to 121°)", "C2 and C11": "3 C at 1.41 to 1.43 Å", "C3 and C10": "1 H at 1.09 Å, 1 N at 1.29 to 1.30 Å and 1 C at 1.43 Å (N–C–C 123 to 124°)", "C5 and C6": "2 H at 1.09 to 1.10 Å (107° apart), 1 N at 1.46 Å and 1 C at 1.53 Å (N–C–C 112 to 117°)", "C8 and C13": "1 O at 1.31 Å and 2 C at 1.41 to 1.42 Å", "O1 and O2": "1 C at 1.31 Å and 1 Be at 1.59 Å", "O3": "2 H at 0.97 and 0.98 Å (107° apart)"}, "lowest_mixture_of_other_formulas": [{"formula": "C", "share_of_atoms": 0.382}, {"formula": "NH3·H2O", "space_group": "Pbca", "share_of_atoms": 0.368, "formation_energy_eV_per_atom": -0.675}, {"formula": "CH4", "space_group": "I-43m", "share_of_atoms": 0.197, "formation_energy_eV_per_atom": -0.258, "structure_is_from": "the Materials Project"}, {"formula": "BeO", "space_group": "P6_3mc", "share_of_atoms": 0.053, "formation_energy_eV_per_atom": -3.022, "structure_is_from": "the Materials Project"}], "energy_above_that_mixture_meV_per_atom": 178}, "structure": {"cell": {"a": 8.492, "b": 8.662, "c": 10.013, "alpha": 107.33, "beta": 92.21, "gamma": 96.75}, "sites": [["N", "2i", 0.0182, 0.2656, 0.4876], ["N", "2i", 0.2104, 0.0127, 0.4808], ["H", "2i", -0.0013, 0.6422, 0.2967], ["H", "2i", 0.011, 0.9326, 0.3419], ["H", "2i", 0.0719, 0.6764, 0.0683], ["H", "2i", 0.1643, 0.6601, 0.6095], ["H", "2i", 0.1854, 0.6564, 0.8389], ["H", "2i", 0.1777, 0.6593, 0.3983], ["H", "2i", 0.1866, 0.8665, 0.2728], ["H", "2i", 0.2018, 0.25, 0.8971], ["H", "2i", 0.3169, 0.8503, 0.5593], ["H", "2i", 0.3289, 0.5873, 0.0167], ["H", "2i", 0.3619, 0.2051, 0.0887], ["H", "2i", 0.3508, 0.8842, 0.0375], ["H", "2i", 0.3919, 0.525, 0.6106], ["H", "2i", 0.4763, 0.9163, 0.7656], ["H", "2i", 0.4811, 0.4934, 0.1837], ["H", "2i", 0.4753, 0.3281, 0.3742], ["Be", "2i", 0.2072, 0.2105, 0.4814], ["C", "2i", -0.0031, 0.3012, 0.0156], ["C", "2i", 0.0235, 0.2863, 0.2529], ["C", "2i", 0.0468, 0.7, 0.6174], ["C", "2i", 0.0658, 0.6867, 0.8573], ["C", "2i", 0.0731, 0.7196, 0.3896], ["C", "2i", 0.1186, 0.8846, 0.3656], ["C", "2i", 0.1513, 0.2609, 0.9969], ["C", "2i", 0.1813, 0.2483, 0.2349], ["C", "2i", 0.2423, 0.2353, 0.1039], ["C", "2i", 0.3043, 0.9768, 0.5685], ["C", "2i", 0.3994, 0.0978, 0.6816], ["C", "2i", 0.4054, 0.6767, 0.1004], ["C", "2i", 0.4071, 0.2673, 0.6968], ["C", "2i", 0.4176, 0.8429, 0.1117], ["C", "2i", 0.4864, 0.0461, 0.779], ["C", "2i", 0.4904, 0.6223, 0.194], ["O", "2i", 0.2684, 0.2282, 0.3375], ["O", "2i", 0.3213, 0.3212, 0.6129], ["O", "2i", 0.4099, 0.6406, 0.6173]], "relaxed_in": "r²SCAN+rVV10", "before_relaxation": {"source": "a measured one from the Crystallography Open Database", "space_group": "P-1", "cell": {"a": 8.537, "b": 8.807, "c": 10.16, "alpha": 106.51, "beta": 92.54, "gamma": 97.89}, "sites": [["N", "2i", 0.0222, 0.2609, 0.4813], ["N", "2i", 0.2107, 0.0122, 0.4818], ["H", "2i", 0.005, 0.6465, 0.3157], ["H", "2i", 0.0192, 0.9211, 0.3446], ["H", "2i", 0.0496, 0.6839, 0.058], ["H", "2i", 0.1392, 0.6666, 0.6141], ["H", "2i", 0.1573, 0.6623, 0.8482], ["H", "2i", 0.1662, 0.6769, 0.4126], ["H", "2i", 0.1792, 0.8645, 0.2874], ["H", "2i", 0.2044, 0.2446, 0.9137], ["H", "2i", 0.3102, 0.8695, 0.5597], ["H", "2i", 0.3389, 0.5998, 0.0314], ["H", "2i", 0.3522, 0.2035, 0.0935], ["H", "2i", 0.3592, 0.8739, 0.0492], ["H", "2i", 0.384, 0.536, 0.6101], ["H", "2i", 0.4818, 0.9393, 0.7676], ["H", "2i", 0.4829, 0.5129, 0.1864], ["H", "2i", 0.495, 0.334, 0.377], ["Be", "2i", 0.2115, 0.2081, 0.4789], ["C", "2i", 0.0091, 0.2971, 0.0158], ["C", "2i", 0.0326, 0.283, 0.2502], ["C", "2i", 0.0397, 0.7037, 0.6224], ["C", "2i", 0.054, 0.6899, 0.8599], ["C", "2i", 0.0695, 0.7223, 0.3974], ["C", "2i", 0.1172, 0.883, 0.3691], ["C", "2i", 0.161, 0.2557, 0.9998], ["C", "2i", 0.1873, 0.2445, 0.2347], ["C", "2i", 0.2489, 0.2305, 0.1066], ["C", "2i", 0.3043, 0.9789, 0.5691], ["C", "2i", 0.4009, 0.1001, 0.6807], ["C", "2i", 0.4063, 0.6764, 0.104], ["C", "2i", 0.4075, 0.2657, 0.6948], ["C", "2i", 0.4166, 0.8395, 0.1149], ["C", "2i", 0.4883, 0.0505, 0.777], ["C", "2i", 0.4919, 0.6245, 0.1964], ["O", "2i", 0.2733, 0.2234, 0.3375], ["O", "2i", 0.3215, 0.3178, 0.6099], ["O", "2i", 0.4004, 0.6395, 0.6168]]}}, "measured": ["Measured at 100 K: a = 8.537 Å, b = 8.807 Å, c = 10.160 Å, α = 106.51°, β = 92.54° and γ = 97.89° (Reglinski et al., New J. Chem., 2015; COD 7054700). The relaxed volume is 3.7% smaller. In the measured cell, the relaxed fractional coordinates put every atom but H within 0.12 Å of its measured place, and every H within 0.27 Å. A measured place of H is often rough, above all where it was found with X-rays, which hardly see H and put it too near the atom that it is bonded to."], "notes_on_the_results": {"notes": ["DFT reaches this structure both by itself and after a learned potential has taken the relaxation's first steps. No distortion of lower symmetry was looked for, except any that an order of spins or orbitals brings, so the crystal may be unstable against one.", "The strongest bonds, judged by their lengths, form separate Be₂C₃₂O₄N₄H₂₈ and H₂O groups, and the shortest contact between those is H–O at 1.80 Å. Between atoms other than H it is O–O at 2.77 Å.", "No moments survive from a start with parallel spins.", "The band gap is indirect, from the zone-boundary point k = (0, 0.5, −0.5) to the zone-boundary point k = (0, 0.5, 0). The least direct gap lies at the zone-boundary point k = (0, 0.5, 0). Here k is in the reciprocal axes of the conventional cell."]}, "run_times": {"relaxation_and_ground_state": ["The learned potential PET-MAD, first guess at the structure, which DFT may not use (76 atoms): 61 s on 4 vCPUs (AMD EPYC).", "r²SCAN+rVV10 single point, 2 runs (76 atoms, 18 k-points, spin-polarised): 17 to 19 s each on 16 vCPUs (AMD EPYC).", "r²SCAN+rVV10 relaxation, 5 runs (76 atoms): from 12 s (18 k-points, 2 steps) to 42 s (18 k-points, 16 steps) on 16 vCPUs, summing to 2.3 min.", "r²SCAN+rVV10 single point with band energies, 2 runs (76 atoms, 18 k-points): 31 s (bands at 69 k-points) and 39 s (bands at 53 k-points) on 16 vCPUs.", "Together these used 70 vCPU-minutes."]}}